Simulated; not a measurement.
{"formula": "MoMnNi6", "space_group": "P4/mmm", "property": "electric field gradients and quadrupole couplings", "method": {"name": "r²SCAN", "program": "our DFT code", "known_error": "In our tests on 74 crystals, none a known magnet or with a U, 83 quadrupole couplings lay typically 10% from the measured ones, but small ones can be far off, and in four salts with nearly degenerate d orbitals Fe's Mössbauer splittings were mostly 1.6 to 3 times too large."}, "notes": ["The gradients are for atoms at rest. Vzz is the tensor's principal value of largest size. A coupling is the size of eQVzz/h, for the isotope's tabulated quadrupole moment Q (Stone, IAEA, INDC(NDS)-0833, 2021). A site's number counts its element's sites in the structure's order.", "The gradients are those of the magnetic state, whose order, uneven filling of the orbitals or slight distortion can give a site a gradient or an asymmetry that the structure's symmetry forbids. Where it makes a site's atoms differ, the largest is given. An NQR line leaves out the hyperfine field of that order, which would split it.", "The remaining notes are on the crystal's structure and ground state.", "r²SCAN can give a metal moments that are too large, or that the real one lacks, and can choose the wrong order."], "caution": "Some of these results are doubtful; see the notes after them.", "structure": {"cell": {"a": 3.577, "c": 7.135}, "sites": [["Mo", "1a", 0, 0, 0], ["Mn", "1b", 0, 0, 0.5], ["Ni", "1c", 0.5, 0.5, 0], ["Ni", "1d", 0.5, 0.5, 0.5], ["Ni", "4i", 0, 0.5, 0.2468]], "relaxed_in": "r²SCAN", "starting_structure": "a calculated one from the Alexandria database"}, "values": {"sites": {"Mo": {"Vzz_1e21_V_per_m2": 2.53, "asymmetry": 0.0, "isotope": "95Mo", "quadrupole_coupling_size_MHz": 1.34, "highest_NQR_line_MHz": 0.403}, "Mn": {"Vzz_1e21_V_per_m2": 0.51, "asymmetry": 0.0, "Vzz_axis": "along c", "isotope": "55Mn", "quadrupole_coupling_size_MHz": 4.06, "highest_NQR_line_MHz": 1.22}, "Ni1": {"Vzz_1e21_V_per_m2": -2.7, "asymmetry": 0.0, "isotope": "61Ni", "quadrupole_coupling_size_MHz": 10.6, "highest_NQR_line_MHz": 5.28}, "Ni2": {"Vzz_1e21_V_per_m2": -0.82, "asymmetry": 0.0, "isotope": "61Ni", "quadrupole_coupling_size_MHz": 3.2, "highest_NQR_line_MHz": 1.6}, "Ni3": {"Vzz_1e21_V_per_m2": -2.26, "asymmetry": 0.31, "isotope": "61Ni", "quadrupole_coupling_size_MHz": 8.87, "highest_NQR_line_MHz": 4.51}}}, "ground_state": {"method": "r²SCAN", "program": "our DFT code", "energy_above_hull_meV_per_atom": 36, "magnetic_order": "antiferromagnetic", "kind_of_order_is_decided_in_this_method": false}, "notes_on_the_results": {"notes": ["By Löwdin's projections, Mn's d orbitals hold 5.63 electrons, and dxy + dx²−y² − (dxz + dyz)/2 − dz² is +0.02, with z along the axis of Vzz. These counts move charge from anions to cations, so they compare only between sites with like neighbours, and to about 0.03 electron. A positive imbalance makes Vzz more positive, but uneven p orbitals, which aren't counted, often outweigh it.", "The gradient at Ni1, Ni2 and Ni3 is less sure than the known error says. In our repeats of gradients over 0.3 × 10²¹ V/m² that passed our other checks, our DFT code's and VASP's sizes differed by over a quarter at 17 of 48 sites of Ni and 12 of 44 of Ir, against 4% of all others.", "At Mo, Ni1, Ni2 and Ni3, a coarser mesh of k-points may change the gradient by up to a quarter, or by 0.04 × 10²¹ V/m² where it is small.", "The remaining notes are on the crystal's structure and ground state.", "The magnetic order is undecided, since the lowest states are too close to rank with confidence."]}, "run_times": {"this_property": ["Our DFT code, r²SCAN single point with electric field gradients, 2 runs (16 atoms, spin-polarised): 30 s (484 k-points) and 51 s (972 k-points) on 16 vCPUs (AMD EPYC).", "Our DFT code, r²SCAN single point (16 atoms, 484 k-points, spin-polarised): 37 s on 16 vCPUs (AMD EPYC).", "Together these used 31 vCPU-minutes."]}}